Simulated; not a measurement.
{"formula": "Ba3CoScO6", "space_group": "R-3c", "property": "refractive index and optical absorption", "method": {"name": "r²SCAN+U by independent particles, moved to HSE06's gap, without excitons, local fields, phonons or spin–orbit coupling", "program": "dft"}, "notes": ["The onsets share the error of HSE06's gap. In our tests on eight compounds of Cr, Fe, Co or Ni without moments, HSE06's gap was always wider than the measured one, by 0.5 to 2.3 eV, about as much as it lay above plain r²SCAN's.", "The remaining notes are on the crystal's structure and ground state.", "In a compound of low-spin Fe, Co or Ni without moments, the gap in r²SCAN+U can be too wide as well as too narrow."], "caution": "Some of these results are doubtful; see the notes after them.", "values": {"refractive_index_at_long_wavelengths": 2.06, "electronic_permittivity": 4.24, "refractive_index_at_589_nm": 2.11, "refractive_index_at_589_nm_by_polarisation": {"across c": 2.08, "along c": 2.18}, "birefringence_at_long_wavelengths": 0.09, "birefringence_at_589_nm": 0.104, "abbe_number": 29, "onset_of_direct_absorption_at_1_per_μm_eV": 4.62, "onset_above_band_gap_eV": 0.17, "onset_of_direct_absorption_at_10_per_μm_eV": 4.73, "direct_absorption_at_589_nm_per_μm": 0, "efficiency_of_an_ideal_solar_cell_0.5_μm_thick_by_direct_absorption_percent": 0.0}, "structure": {"cell": {"a": 10.174, "c": 10.949}, "sites": [["Ba", "18e", 0.3665, 0, 0.25], ["Co", "6b", 0, 0, 0], ["Sc", "6a", 0, 0, 0.25], ["O", "36f", 0.0173, 0.159, 0.3858]], "relaxed_in": "r²SCAN+U (U = 2.3 eV on Co)", "starting_structure": "a guess, made by putting other elements into another crystal's structure, and relaxing or resizing it with learned potentials"}, "ground_state": {"method": "r²SCAN+U", "program": "dft", "energy_above_hull_meV_per_atom": 0, "magnetic_order": "none"}, "notes_on_the_results": {"notes": ["The shift to HSE06's gap, of 1.35 eV, is probably set by d or f levels. It would then be false for the other transitions, and this spectrum far from the real one.", "Every transition is moved up by 1.35 eV, which makes the least direct gap 4.54 eV, as in HSE06. The band gap in HSE06 is 4.45 eV, and without phonons nothing is absorbed between the two.", "The transition across r²SCAN+U's least direct gap, at Γ, is forbidden or nearly so: its Kane energy 2|p|²/m is under 0.01 eV. The first transition at that point whose mean Kane energy is 1 eV or more lies 0.54 eV higher.", "The polarisations' onsets lie close together: their spread, from where one reaches 1 per μm to where all do, is 0.01 eV.", "Up to 12 eV, the mean ε₂, smoothed by 0.1 eV, has peaks of 4.4 at 5.5 eV, 5.2 at 7.2 eV and 5.7 at 9.5 eV.", "If this gap lies between the filled and the empty d levels of Co, HSE06 may overstate it, since in pyrite it sets such levels over 1 eV farther apart than GW does (Zhang and Jiang, 2021, Front. Chem. 9, 747972). The onsets would then be too high, and the index too low."], "on_the_method": {"known_error": "In our test on pyrite, in which so large a shift was set by d levels, this method put the edge of absorption over 1 eV too high."}}, "run_times": {"this_property": ["HSE06 single point with band energies (22 atoms, 3×3×3 k-mesh, bands at 4 k-points): 34 s on 16 vCPUs (AMD EPYC).", "r²SCAN+U single point with independent-particle optics (22 atoms, 128 k-points, 213 bands, k·p interpolation between the k-points): 1.7 min on 4 vCPUs (AMD EPYC).", "r²SCAN+U single point with independent-particle optics (22 atoms, 128 k-points, 1 k-point for the optics, 86 empty bands): 45 s on 4 vCPUs (AMD EPYC).", "Together these used 19 vCPU-minutes."]}}